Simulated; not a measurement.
{"formula": "MgMn2F6", "space_group": "P4_2/mnm", "property": "dielectric response", "method": {"name": "r²SCAN+U (U = 1.7 eV on Mn) finite displacements for the vibrations and the Born charges, by forces and Berry phases, and HSE06 perturbation theory for the electronic permittivity, at 0 K, in its magnetic order", "program": "dft", "known_error": "In our tests of this method on magnetic insulators in which HSE06 gave a value, most of them with a U, the electronic permittivity was typically 5% from the measured one (12 crystals, whose mean errors reached 10%), and the static one typically 7% (15, many measured at room temperature, whose mean errors reached 21%)."}, "notes": ["Perturbation theory here doesn't take r²SCAN with spin, so the electronic permittivity is HSE06's, on the same structure.", "The indices and the reflectance, at normal incidence, hold well below the gap and above the vibrations, and the polarisability is by Clausius and Mossotti's relation. A single permittivity is a mean over directions, and the single index and the reflectance follow from the mean electronic permittivity. The principal indices are listed lowest first, and the birefringence is their spread.", "Tensors have x along a and y in the plane of a and b, and a Born tensor is that of the atom at its site's listed position, with a row for each direction of the field. An element's sites are numbered in the structure's order.", "The listed frequencies are harmonic, at Γ and transverse, with each degenerate set given once. Stability away from Γ wasn't calculated.", "The remaining notes are on the crystal's structure and ground state.", "In our tests on five chlorides and bromides, the gap in r²SCAN with a U was up to 1.5 eV too narrow. We have tested no fluoride, whose gap may be several eV too narrow.", "r²SCAN+U can choose the wrong magnetic order, or give one to a crystal that really has none."], "structure": {"cell": {"a": 4.803, "c": 9.665}, "sites": [["Mg", "2a", 0, 0, 0], ["Mn", "4e", 0, 0, 0.3338], ["F", "4f", 0.2934, 0.2934, 0], ["F", "8j", 0.3091, 0.3091, 0.3423]], "relaxed_in": "r²SCAN+U (U = 1.7 eV on Mn)", "starting_structure": "a guess, made by putting other elements into another crystal's structure, and relaxing or resizing it with learned potentials"}, "values": {"static_permittivity": 6.54, "electronic_permittivity": 2.16, "ionic_permittivity": 4.38, "refractive_index": 1.47, "principal_refractive_indices": [1.46, 1.46, 1.485], "birefringence": 0.025, "reflectance_below_the_gap": 0.036, "electronic_polarisability_Å3_per_formula_unit": 7.4, "static_permittivity_tensor": [[6.85, 0, 0], [0, 6.85, 0], [0, 0, 5.92]], "electronic_permittivity_tensor": [[2.13, 0, 0], [0, 2.13, 0], [0, 0, 2.21]], "born_charges_e": [{"site": "Mg", "mean": 2.08, "tensor": [[2.05, 0.09, 0], [0.09, 2.05, 0], [0, 0, 2.16]]}, {"site": "Mn", "mean": 2.3, "tensor": [[2.22, 0.14, 0], [0.14, 2.22, 0], [0, 0, 2.46]]}, {"site": "F1", "mean": -1.11, "tensor": [[-1.03, -0.3, 0], [-0.3, -1.03, 0], [0, 0, -1.28]]}, {"site": "F2", "mean": -1.12, "tensor": [[-1.11, -0.37, 0.08], [-0.37, -1.11, 0.08], [0.07, 0.07, -1.13]]}], "infrared_active_frequencies_cm-1": [109, 158, 184, 280, 282, 316, 321, 336, 397, 404, 412, 474], "permittivity_that_each_adds": [0.0, 1.2, 0.84, 0.06, 0.8, 0.18, 0.01, 0.16, 0.26, 0.43, 0.43, 0.02], "other_optical_frequencies_cm-1": [60, 89, 111, 135, 139, 149, 194, 203, 206, 228, 242, 245, 248, 257, 303, 343, 354, 356, 360, 361, 387, 456, 459, 492, 527], "highest_polar_longitudinal_frequency_cm-1": 546}, "ground_state": {"method": "r²SCAN+U", "program": "dft", "energy_above_hull_meV_per_atom": 6, "magnetic_order": "antiferromagnetic"}, "notes_on_the_results": {"notes": ["Of the 4.38 that the ions add to the mean permittivity, 1.20 comes from the vibration at 158 cm⁻¹ (kinetic energy 64% F and 35% Mn), 0.84 from that at 184 cm⁻¹ (79% F and 17% Mn) and 0.80 from that at 282 cm⁻¹ (55% Mn and 41% F). The polar vibrations' mean frequency, weighted by what each adds and taken over inverse squares, is 216 cm⁻¹.", "The lowest optical vibration's kinetic energy is 100% F, and the highest one's 52% Mg and 42% F.", "The structure's symmetry forbids piezoelectricity.", "For comparison, the crystal was relaxed again and calculated wholly in PBEsol, with a U of 3.9 eV on Mn. Its volume there is 0.8% larger. Its gap on the k-mesh is then 3.86 eV. That gives a mean electronic permittivity of 2.33 and a static one of 7.01, with the lowest vibration at 62 cm⁻¹. That relaxation, and any run in PBEsol with phonons or Berry phases, count in this record's times, but not in its values."]}, "run_times": {"this_property": ["r²SCAN+U finite-difference Γ-point phonons with their ground state (18 atoms, 75 k-points, spin-polarised): 5.5 min on 16 vCPUs (Intel Xeon).", "r²SCAN+U single point with Berry-phase polarisation, 6 runs (18 atoms, 75 k-points, spin-polarised): 30 to 50 s each on 4 vCPUs (Intel Xeon), summing to 4.4 min.", "r²SCAN+U single point with Berry-phase polarisation, 7 runs (18 atoms, 75 k-points, spin-polarised): 6 to 30 s each on 16 vCPUs, summing to 2.4 min.", "HSE06 single point (18 atoms, 18 k-points, spin-polarised): 10 s on 16 vCPUs (AMD EPYC).", "HSE06 DFPT permittivity and Born charges with their ground state (18 atoms, 18 k-points, further k-points of its own for the field's response, spin-polarised): 6.9 min on 16 vCPUs (Intel Xeon).", "PBEsol+U single point, 2 runs (18 atoms, spin-polarised): 13 s (75 k-points) and 22 s (192 k-points) on 4 vCPUs (AMD EPYC).", "PBEsol+U relaxation (18 atoms, 75 k-points, spin-polarised, 4 steps): 11 s on 16 vCPUs (AMD EPYC).", "PBEsol+U single point with band energies, 3 runs (18 atoms, 192 k-points, spin-polarised): from 10 s (bands at 20 k-points) to 19 s (bands at 66 k-points) on 16 vCPUs (AMD EPYC), summing to 40 s.", "PBEsol+U DFPT Γ-point phonons, permittivity and Born charges with their ground state (18 atoms, 75 k-points, further k-points of its own for the field's response, spin-polarised): 2.2 min on 16 vCPUs (Intel Xeon).", "Together these used 5.2 vCPU-hours."]}}